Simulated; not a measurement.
{"reaction": "SbMe2(NH2) → SbMe2 + NH2", "what": "Loss of NH2 from amidodimethylantimony as a radical, in the gas", "ligands": {"Me": "methyl", "NH2": "amido"}, "about": "Each species is calculated as one uncharged molecule in vacuum, in its lowest form found, whatever its form in a real solid, liquid or vapour. Molecules are chosen to fill series, and some have never been made.", "series": ["Loss of NH2 from MMe2(NH2) as a radical, in the gas", "Loss of X from SbMe2X as a radical, in the gas", "Loss of NH2 from Sb(NH2)Z2 as a radical, in the gas"], "method": {"program": "The DFT code, in Gaussian basis sets, with all electrons and scalar relativity (X2C).", "structures": "Shapes, conformers and spins were searched with the learned potential OrbMol-v2. The lowest few of each spin were then relaxed in PBE0-D3(BJ), which also gave the harmonic vibrations. That used x2c-TZVPPall on C and H, and the energies' basis on other atoms.", "energies": "Single points on those structures, each with a search for lower electronic states, in x2c-TZVPPall (quadruple zeta from K on) with added diffuse functions, and with no counterpoise correction. Open shells are unrestricted, and so is a singlet where that lowers it. Each species has the spin that is lowest in ωB97M-V, which is the main method. ωB97M(2) is a double hybrid.", "CCSD(T)": "On restricted Hartree–Fock orbitals, in x2c-TZVPPall, plus MP2's change on going to x2c-QZVPPall with added diffuse functions. Hf to Hg instead have cc-pwCVTZ-PP and cc-pwCVQZ-PP, with core potentials. The valence is correlated, with any shells just under it, and the rest is frozen. It isn't extrapolated to a complete basis.", "thermal_terms": "An ideal gas at 1 bar, of rigid rotors with PBE0-D3(BJ)'s unscaled harmonic vibrations. The entropy of modes under about 100 cm⁻¹ is damped by Grimme's formula. Only one conformer counts, so entropies and free energies of floppy molecules are rough. All the methods share these terms, and the spin–orbit shift.", "charges_and_bond_orders": "Intrinsic charges and spin populations come from the DFT code's own form of intrinsic atomic orbitals, and bond orders are Wiberg–Mayer indices in similar orbitals.", "spin_orbit_coupling": "Its shift is that of self-consistent two-component PBE0, in a triple-zeta basis with spin–orbit core potentials on heavy atoms. A light degenerate radical has its first-order lowering instead, and a free F, Cl or Br atom has its hydride's shift plus that lowering (an atom's from the DFT code's built-in PBE atom)."}, "check_against_measurements": "This reaction counts as unchecked, as the check had too few cases like it. On 36 measured main-group bond enthalpies (nearly all to H, halogens or alkyls, and none of them to Ga or In), ωB97M-V is off by a mean of 10 kJ/mol (3.1%), and passes the marks that were set beforehand.", "check_of_the_search": "Of 139 random reactions that were searched again, with 2.5 times the effort and other random starts, 0 of 263 species and 2 of 32 saddles came out over 4 kJ/mol lower. The largest fall in a barrier was 41 kJ/mol (13%). The reaction enthalpies moved by a mean of 0.1 kJ/mol (0.04%). That leaves out 1 whose repeat hadn't ended.", "products_less_reactants": {"enthalpy_at_298_K_kJ_per_mol": {"ωB97M-V": 275.4, "PBE0-D3(BJ)": 267.6, "r²SCAN-D4": 258.6, "ωB97M(2)": 282.4, "CCSD(T)": 273.3}, "agreement": "The 5 values agree on its sign. They span 24 kJ/mol, or 9% of ωB97M-V's.", "its_parts_kJ_per_mol": {"ωB97M-V electronic energy": 290.0, "spin–orbit shift": -1.0, "PBE0-D3(BJ) zero-point energy": -18.1, "heating to 298 K": 4.5}, "PBE0-D3(BJ)_entropy_at_298_K_J_per_mol_K": 150, "ωB97M-V_Gibbs_energy_at_1_bar_kJ_per_mol": {"298 K": 231, "500 K": 200, "700 K": 171}, "D3(BJ)_dispersion's_part_of_PBE0's_value_kJ_per_mol": 6.8}, "the_broken_bond_in_PBE0-D3(BJ)": {"ligand": "NH2", "distances_Å": {"Sb–N": 2.039}, "bond_order": 0.89, "relaxed_force_constant_N_per_m": 243, "ligand's_intrinsic_charge_e": -0.37, "ligand's_Bader_charge_e": -0.53, "electronic_energy_to_part_the_unrelaxed_fragments_kJ_per_mol": 284, "their_relaxation_afterwards_kJ_per_mol": {"the rest": -1, "the ligand": -2}}, "ceilings_on_the_rate": {"method": "A rough ceiling, as no path was searched: the equilibrium constant, times the rate at which the two products would rejoin if every collision of hard spheres 5 Å across did so, and at most kT/h. A barrier to rejoining, a change of spin or the need to line up makes the real rate lower, perhaps by powers of ten. It's the forward rate alone, in the high-pressure limit, so a small molecule at a reactor's pressure can be far slower, and a surface far faster. The rates aren't checked against measurements, and an error of 10 kJ/mol changes one 8-fold at 300 °C. The methods share their entropies, whose error can be tenfold too, and isn't in the spread.", "200 °C": {"log10_of_the_rate_per_s": {"ωB97M-V": -12.6, "PBE0-D3(BJ)": -11.7, "r²SCAN-D4": -10.7, "ωB97M(2)": -13.3, "CCSD(T)": -12.3}, "spread_across_methods_in_powers_of_ten": 2.6, "in_ωB97M-V": {"set_by": "the products' parting", "ΔH_kJ_per_mol": 275, "log10_of_the_prefactor_of_exp(−ΔH/RT)_per_s": 17.7}}, "300 °C": {"log10_of_the_rate_per_s": {"ωB97M-V": -7.3, "PBE0-D3(BJ)": -6.6, "r²SCAN-D4": -5.8, "ωB97M(2)": -8.0, "CCSD(T)": -7.1}, "spread_across_methods_in_powers_of_ten": 2.2, "in_ωB97M-V": {"set_by": "the products' parting", "ΔH_kJ_per_mol": 274, "log10_of_the_prefactor_of_exp(−ΔH/RT)_per_s": 17.6}}, "400 °C": {"log10_of_the_rate_per_s": {"ωB97M-V": -3.7, "PBE0-D3(BJ)": -3.1, "r²SCAN-D4": -2.4, "ωB97M(2)": -4.2, "CCSD(T)": -3.5}, "spread_across_methods_in_powers_of_ten": 1.8, "in_ωB97M-V": {"set_by": "the products' parting", "ΔH_kJ_per_mol": 273, "log10_of_the_prefactor_of_exp(−ΔH/RT)_per_s": 17.5}}}, "species": [{"species": "SbMe2(NH2)", "name": "amidodimethylantimony", "formula": "C2H8NSb", "spin": "singlet", "starts_relaxed": {"by the learned potential": 24, "by DFT, until clearly higher": 1}, "in_PBE0-D3(BJ)": {"bonds_to_the_centre": [{"ligand": "Me", "count": 1, "distances_Å": {"Sb–C": 2.159}, "bond_order": 0.92, "relaxed_force_constant_N_per_m": 203, "ligand's_intrinsic_charge_e": -0.27}, {"ligand": "Me", "count": 1, "distances_Å": {"Sb–C": 2.147}, "bond_order": 0.93, "relaxed_force_constant_N_per_m": 214, "ligand's_intrinsic_charge_e": -0.25}, {"ligand": "NH2", "count": 1, "distances_Å": {"Sb–N": 2.039}, "bond_order": 0.89, "relaxed_force_constant_N_per_m": 243, "ligand's_intrinsic_charge_e": -0.37}], "angles_degrees": {"C–Sb–C": [93], "C–Sb–N": [93, 99]}, "centre's_charge_e": {"intrinsic": 0.89, "Bader": 1.27}, "dipole_moment_D": 1.22, "highest_filled_level_eV": -6.66, "orbital_gap_eV": 6.29, "zero_point_energy_kJ_per_mol": 256.2, "entropy_at_298_K_J_per_mol_K": 366, "strongest_harmonic_infrared_bands_[cm⁻¹,km/mol]": [[220, 21], [522, 122], [534, 51], [632, 27], [3053, 24]], "atoms_Å": "Sb 0.000 0.000 0.000; C -0.058 1.434 -1.612; H -0.732 2.252 -1.354; H 0.941 1.837 -1.783; H -0.419 0.957 -2.523; C 1.087 1.314 1.305; H 1.957 1.708 0.779; H 1.416 0.761 2.183; H 0.450 2.142 1.619; N 1.670 -1.031 -0.553; H 1.453 -1.880 -1.056; H 2.314 -0.491 -1.117"}}, {"species": "SbMe2", "name": "dimethylantimony", "formula": "C2H6Sb", "spin": "doublet", "⟨S²⟩_in_ωB97M-V": 0.754, "starts_relaxed": {"by the learned potential": 16, "by DFT, until clearly higher": 1}, "in_PBE0-D3(BJ)": {"bonds_to_the_centre": [{"ligand": "Me", "count": 2, "distances_Å": {"Sb–C": 2.16}, "bond_order": 0.97, "relaxed_force_constant_N_per_m": 205, "ligand's_intrinsic_charge_e": -0.23}], "angles_degrees": {"C–Sb–C": [93]}, "centre's_charge_e": {"intrinsic": 0.46, "Bader": 0.7}, "centre's_intrinsic_spin_population": 1.01, "dipole_moment_D": 0.82, "highest_filled_level_eV": -5.53, "orbital_gap_eV": 3.17, "zero_point_energy_kJ_per_mol": 187.7, "entropy_at_298_K_J_per_mol_K": 322, "strongest_harmonic_infrared_bands_[cm⁻¹,km/mol]": [[522, 40], [838, 24], [1455, 16], [3054, 23], [3163, 12]], "atoms_Å": "Sb 0.000 0.000 0.000; C 1.793 -0.312 -1.163; H 2.605 0.291 -0.754; H 2.077 -1.364 -1.120; H 1.621 -0.027 -2.200; C 0.912 -0.697 1.830; H 0.193 -0.646 2.646; H 1.244 -1.728 1.705; H 1.774 -0.073 2.070"}}, {"species": "NH2", "name": "aminyl radical", "formula": "H2N", "smiles": "[NH2]", "spin": "doublet", "⟨S²⟩_in_ωB97M-V": 0.753}], "run_times": ["search over shapes, conformers and spins, with the learned potential OrbMol-v2, 3 runs (3 to 12 atoms): 13 to 57 s each on 4 vCPUs (AMD EPYC).", "PBE0-D3(BJ) relaxations and vibrations, in the DFT code, 3 runs (3 to 12 atoms): 11 to 109 s each on 4 vCPUs (AMD EPYC).", "single points in four functionals, with PBE0's charges and bond orders, in the DFT code, 3 runs (3 to 12 atoms): 13 to 89 s each on 4 vCPUs (AMD EPYC).", "PBE0 single points without and with spin–orbit coupling, in the DFT code, 3 runs (3 to 12 atoms): 6 to 20 s each on 4 vCPUs (AMD EPYC).", "CCSD(T) in a triple-zeta basis, and MP2 in a quadruple-zeta one, in the DFT code (12 atoms): 32 s on 16 vCPUs (AMD EPYC).", "CCSD(T) in a triple-zeta basis, and MP2 in a quadruple-zeta one, in the DFT code (9 atoms): 71 s on 8 vCPUs (Intel Xeon).", "CCSD(T) in a triple-zeta basis, and MP2 in a quadruple-zeta one, in the DFT code (3 atoms): 6 s on 4 vCPUs (AMD EPYC).", "PBE0-D3(BJ) single points of the two unrelaxed fragments, in the DFT code (9 atoms): 7 s on 4 vCPUs (AMD EPYC)."]}